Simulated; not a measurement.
{"formula": "VWMoMn", "space_group": "F-43m", "property": "magnetic moments under pressure", "method": {"name": "r²SCAN, from cells of slightly less and more volume with the shape and atoms relaxed, at 0 K", "program": "dft", "known_error": "In our tests of r²SCAN on three strongly magnetic metals, the net moment's fall with pressure was within 12% of the measured one in two of them, but three times too small in YFe₂, and in 29 crystals whose d ln m/d ln V was 1 or more, another meta-GGA found no magnetic order in half, and typically differed by a factor of two in the rest."}, "notes": ["r²SCAN can give V, Cr or Mn moments that are too large, or that the real metal lacks, and may then make it far too soft. In one test, on ten metals in which a third or more of the atoms were of those elements and had at least 1 μB, three bulk moduli were 24 to 43% below the measured ones, and the rest within 18%.", "The values leave out spin–orbit coupling.", "The remaining notes are on the crystal's structure and ground state.", "r²SCAN can give a metal moments that are too large, or that the real one lacks, and can choose the wrong order."], "structure": {"cell": {"a": 6.125}, "sites": [["V", "4a", 0, 0, 0], ["W", "4b", 0.5, 0.5, 0.5], ["Mo", "4c", 0.25, 0.25, 0.25], ["Mn", "4d", 0.75, 0.75, 0.75]], "relaxed_in": "r²SCAN", "starting_structure": "a calculated one from the Alexandria database"}, "values": {"log_moment_slope_with_log_volume": 3.7, "hydrostatic_bulk_modulus_GPa": 171}, "ground_state": {"method": "r²SCAN", "program": "dft", "energy_above_hull_meV_per_atom": 105, "magnetic_order": "ferrimagnetic"}, "notes_on_the_results": {"notes": ["With 2% less and more volume (steps of 0.02 in ln V), and the shape and atoms relaxed, in the same magnetic order, the pressure changes by +3.51 and −3.31 GPa, which is a bulk modulus of 171 GPa.", "The integral of the spin density's size, which is 1.34 μB per atom, changes by −7.89% when squeezed and by +6.91% when stretched, so d ln m/d ln V is 3.70. The net moment changes by −0.042 and +0.038 μB per formula unit."]}, "run_times": {"this_property": ["r²SCAN relaxation in a fixed cell, 3 runs (4 atoms, 15×15×15 k-mesh, spin-polarised, 1 step): 7 to 10 s each on 16 vCPUs, summing to 24 s."]}}